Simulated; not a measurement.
{"material": "amorphous Ta₆₁Bi₃₉ oxide", "nominal_atomic_percent": {"Bi": 12.54, "O": 67.85, "Ta": 19.61}, "how_its_cells_were_made": "The learned potential PET-MAD-S 1.6 cooled 6 melts of about 100 atoms (starting temperature 4300 to 4400 K) at 96 to 98 K/ps, with its pressure corrected to DFT's, to 45% of their starting temperature, and then to 300 K in a few ps. VASP, in r²SCAN+rVV10 without spin, then relaxed each glass's atoms and volume at 0 K. Springs kept the hot anions from pairing. So fast a quench leaves more disorder than a real glass has, and the composition may really crystallise or unmix.", "cell": "Number 3 of 6. One cell's values scatter about the glass's.", "atoms_in_the_cell": {"Bi": 12, "O": 68, "Ta": 20}, "structure": {"method": "A learned potential's quench, last relaxed in r²SCAN+rVV10 by our DFT code.", "cubic_cell_side_angstrom": 11.384, "positions_angstrom": {"Bi": [[2.84, 7.71, 7.43], [6.0, 0.46, 5.93], [9.43, 8.26, 11.13], [2.67, 0.77, 7.3], [10.9, 0.34, 4.69], [3.94, 1.4, 0.78], [10.76, 7.06, 7.93], [1.52, 6.69, 10.86], [8.46, 4.35, 10.03], [5.88, 4.32, 1.45], [6.0, 10.5, 10.6], [6.87, 7.81, 2.19]], "O": [[0.78, 8.72, 8.29], [6.08, 10.9, 3.64], [2.25, 2.94, 1.61], [1.44, 4.16, 3.9], [1.01, 1.38, 3.55], [9.59, 8.95, 8.14], [5.87, 4.44, 6.55], [0.37, 5.38, 1.12], [9.17, 1.57, 2.88], [4.81, 10.9, 1.26], [6.13, 6.27, 0.54], [10.94, 7.82, 1.39], [11.19, 6.6, 3.77], [10.8, 5.23, 5.89], [7.81, 3.68, 0.66], [4.54, 6.25, 9.62], [7.99, 10.69, 9.97], [10.97, 10.23, 3.07], [0.71, 2.15, 10.63], [7.42, 0.8, 1.31], [8.08, 9.69, 2.11], [8.76, 5.26, 7.78], [3.24, 6.15, 0.98], [6.95, 3.79, 3.23], [2.73, 1.96, 5.57], [3.76, 1.2, 2.92], [9.07, 2.49, 7.96], [6.45, 6.58, 8.01], [1.83, 6.27, 8.64], [2.35, 0.34, 0.08], [6.57, 8.65, 0.19], [1.34, 7.26, 6.06], [1.54, 4.56, 10.41], [1.51, 2.27, 8.08], [4.49, 8.58, 2.69], [1.84, 4.6, 6.53], [10.33, 0.58, 0.45], [0.89, 11.38, 6.54], [3.87, 10.59, 4.97], [3.06, 6.2, 4.4], [2.31, 10.29, 2.5], [8.73, 6.76, 1.5], [8.5, 7.54, 6.09], [5.07, 5.82, 3.0], [6.93, 10.02, 6.44], [6.44, 4.22, 9.43], [10.77, 6.89, 10.12], [6.76, 0.89, 8.06], [11.12, 4.26, 8.26], [5.52, 8.81, 9.36], [9.57, 4.47, 3.1], [8.71, 10.38, 4.55], [10.45, 11.38, 9.31], [8.04, 6.84, 10.06], [7.51, 1.46, 4.71], [6.33, 6.42, 5.0], [8.53, 1.97, 10.31], [9.29, 11.26, 7.16], [10.05, 2.65, 5.34], [3.63, 3.78, 8.6], [0.54, 9.85, 0.18], [8.24, 4.35, 5.59], [4.19, 3.67, 4.27], [1.81, 7.83, 2.65], [1.42, 11.03, 9.01], [4.06, 6.01, 6.78], [10.43, 3.18, 0.96], [10.71, 9.59, 5.99]], "Ta": [[4.74, 5.27, 4.98], [8.47, 3.11, 4.06], [9.8, 3.8, 6.85], [0.72, 9.32, 2.01], [1.65, 4.11, 8.32], [4.07, 10.53, 3.15], [6.16, 7.21, 10.12], [0.84, 3.5, 0.52], [5.06, 4.92, 8.3], [8.47, 0.71, 8.74], [3.47, 6.96, 2.6], [9.0, 1.82, 0.79], [11.21, 10.31, 7.84], [7.8, 11.26, 3.03], [10.35, 5.99, 2.27], [2.45, 2.5, 3.84], [0.62, 0.21, 10.67], [8.74, 9.48, 6.26], [7.43, 6.01, 6.5], [1.03, 5.65, 5.06]]}}, "density": {"method": "The volume that VASP's r²SCAN+rVV10 gave after the learned potential's quench.", "known_error": "It was 4% from the measured density (root mean square) in 45 oxide glasses and dense films.", "g_per_cm3": 8.12}, "thermal_conductivity": {"method": "Calculated by the harmonic theory of Allen and Feldman, in r²SCAN+rVV10 without spin, by our plane-wave PAW DFT code. That relaxed the cell's atoms again at its volume, to 0.003 eV/Å, and found its force constants by perturbation theory, at 500 eV and Γ. They were interpolated to 4×4×4 wavevectors, with the long-ranged forces of the Born charges. A mode's diffusivity sums its couplings to the others by the heat flux, and we gave that sum's delta function a Gaussian's standard deviation of 0.98 meV, which is four spacings of the lower half of the modes. The modes have Bose–Einstein statistics, and the structure is frozen at every temperature. Anharmonicity, the long free paths of sound waves, any electrons' heat and a film's interfaces are left out.", "known_error": "It usually reads low, and it failed its check on films. For about 55 bulk oxide glasses at room temperature, it gave a median 0.8 of the measured value, and 0.65 to 1.1 for eight in ten. About a quarter of those were measured as diffusivities, which we multiplied by our own heat capacities. For 19 oxide and nitride films the median was 0.8 too, but that range was 0.5 to 1.6, and it predicted the changes between one laboratory's films no better than assuming none. In–Zn and In–Ga–Zn oxides read 0.45 to 0.75, and no oxide of Hf or Zr could be checked. Other temperatures are nearly unchecked, and the cold values can be much lower still, as Si₃N₄'s was at 100 K.", "at_300_k_w_per_m_k": 0.629, "along_x_y_and_z_at_300_k_w_per_m_k": [0.61, 0.623, 0.655], "by_temperature_w_per_m_k": {"100 K": 0.327, "150 K": 0.441, "200 K": 0.524, "250 K": 0.585, "300 K": 0.629, "400 K": 0.686, "500 K": 0.719, "600 K": 0.739}}, "dielectric_response": {"method": "Perturbation theory in r²SCAN+rVV10 by our DFT code, on a shifted 2×2×2 mesh, with the ions' part from the harmonic modes at Γ. One soft mode can dominate that part in a cell.", "known_error": "These weren't themselves checked against measurements. In 356 oxide cells both constants were a median 2% above those of a method in VASP, whose static constant erred by about 25% against measured oxides. That one was 1.6 to 1.8 times too high for five of nine films with much La or Zr, and only 0.4 to 0.6 of the four highest measured constants, those of Nb₂O₅, SrTa₂O₆, LaLuO₃ and a bismuth borate.", "electronic_dielectric_constant": 4.69, "static_dielectric_constant": 28.4, "mean_born_charges_e": {"Bi": 4.23, "O": -2.57, "Ta": 6.2}}, "run_times": ["r²SCAN+rVV10 relaxation, perturbation theory with a field and Allen–Feldman sums in our DFT code (100 atoms): 746 s on 16 vCPUs (AMD EPYC)."]}